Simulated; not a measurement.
{"formula": "KSb5S8", "space_group": "Pc", "property": "a calculation that gave no result", "of": "relaxed structure and ground state", "method": {"name": "HSE06", "program": "VASP 6.6.1", "in_general": "The crystal is relaxed with density functional theory in VASP, a plane-wave PAW code, using HSE06, a hybrid functional with a quarter of exact exchange at short range, with spin. DFT starts from a learned potential's guess (PET-MAD or PET-OMat) where that lies near the starting structure, and from the starting structure too where the guess goes far. A few collinear magnetic orders are tried wherever a moment survives, and the relaxation keeps the starting symmetry unless such an order lowers it. All this is at 0 K, for perfectly ordered crystals, without zero-point energy, spin–orbit coupling, a Hubbard U or long-range dispersion forces. VASP gives the energies, forces and stresses, and our own optimiser moves the atoms and the cell, with the stress corrected for the finite cutoff."}, "notes": ["Its times may leave out other runs that it had begun."], "structure": {"relaxed_in": null, "starting_structure": "a calculated one from the Materials Project", "before_relaxation": {"space_group": "Pc", "cell": {"a": 8.375, "b": 19.658, "c": 12.339, "beta": 131.91}, "sites": [["K", "2a", 0, 0.0506, 0], ["K", "2a", 0.0701, 0.4425, 0.2672], ["Sb", "2a", 0.0694, 0.1277, 0.739], ["Sb", "2a", 0.2727, 0.2591, 0.261], ["Sb", "2a", 0.2852, 0.2284, 0.5671], ["Sb", "2a", 0.4382, 0.3729, 0.059], ["Sb", "2a", 0.4984, 0.0451, 0.4709], ["Sb", "2a", 0.4991, 0.4591, 0.72], ["Sb", "2a", 0.6744, 0.1516, 0.2994], ["Sb", "2a", 0.695, 0.2163, 0.0095], ["Sb", "2a", 0.8708, 0.2893, 0.8156], ["Sb", "2a", 0.9265, 0.3507, 0.5367], ["S", "2a", 0.0456, 0.1606, 0.2173], ["S", "2a", 0.0553, 0.4003, 0.8542], ["S", "2a", 0.0817, 0.1117, 0.5479], ["S", "2a", 0.1004, 0.459, 0.5546], ["S", "2a", 0.2536, 0.2793, 0.734], ["S", "2a", 0.3062, 0.2233, 0.0896], ["S", "2a", 0.4256, 0.0807, 0.9591], ["S", "2a", 0.4696, 0.4059, 0.2628], ["S", "2a", 0.5157, 0.341, 0.6089], ["S", "2a", 0.5184, 0.037, 0.2827], ["S", "2a", 0.5389, 0.4934, 0.0532], ["S", "2a", 0.6364, 0.1969, 0.4676], ["S", "2a", 0.6543, 0.1684, 0.8114], ["S", "2a", 0.8676, 0.3228, 0.0107], ["S", "2a", 0.8795, 0.0176, 0.6876], ["S", "2a", 0.9205, 0.2935, 0.3573]]}}, "notes_on_the_results": {"notes": ["It was stopped before it finished."]}, "run_times": {"this_calculation": ["The learned potential PET-MAD, first guess at the structure, which DFT may not use (56 atoms): 15 s on 4 vCPUs (Intel Xeon).", "VASP, r²SCAN single point, 3 runs (56 atoms): from 19 min (4 k-points, spin-polarised, light settings) to 66 min (16 k-points) on 16 vCPUs, summing to 1.8 h.", "The learned potential PET-OMat, finite-difference Hessian to precondition DFT's relaxation, 3 runs (56 atoms): 20 to 36 s each on 4 vCPUs, summing to 91 s.", "VASP, r²SCAN relaxation, 2 runs (56 atoms, 4 k-points): 44 min (3 steps) and 1.8 h (9 steps) on 16 vCPUs.", "VASP, HSE06 relaxation, unfinished (56 atoms, 2 k-points): 10 h on 32 vCPUs (AMD EPYC).", "Together these used 389 vCPU-hours."]}}